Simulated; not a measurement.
{"material": "amorphous SiO₂/largely crystalline HfO₂ with an oxide layer of 50% In and 50% Nb, at 10.9×10¹⁴ cations/cm²", "family": "thinner and thicker dipole layers between amorphous silica and largely crystalline hafnia", "design": {"dopant": "Nb", "codopant": "In", "share": 50, "cations": 12}, "added_cations_1e14_per_cm2": {"In": 5.44, "Nb": 5.44}, "method": "Learned potentials made this structure. NEP89 quenched the two films, and PET-MAD relaxed them, and then, with every mass set to 25 u, melted the middle of the stack at 5000 K, held it at 3200 K for 4.5 ps, cooled it to 1400 K in 9 ps and then to 100 K, and relaxed it. r²SCAN at 500 eV (PAW, Γ point, dipole correction) then relaxed it for up to 12 steps, towards 0.12 eV/Å. Atoms tagged 0 stayed where the potentials put them, and those tagged 2 moved as one body. The undoped stacks' and crystalline oxides' values were calculated beforehand in the DFT code, with the same PAW files. A threshold shift is the vacuum step of a blank, which is the same stack with a layer of HfO₂, less this stack's. The blank's layer has as many cations as this one. What HSE06 adds to the blank is taken from a blank with eight. No cell was tested for whether bonds still join the silica to the hafnia.", "check_against_measurements": "At this dose the method failed its check. With La, Al and Y, mean shifts from the blank were 0.37 V off, where predicting no shift gives 0.29, though the three came out in the measured order. From the stack with no layer, which wasn't the check's zero, they were 0.20 V off. The measured values were interpolated or scaled from other doses, and the other elements and quantities are unchecked at this one. No measured shift was compared for In. No measured shift was compared for Nb.", "limits": "There is no silicon channel, gate metal or fixed charge, and the layer was put at the interface by hand. The potentials have no explicit long-range electrostatics. PET-MAD's energies favour large dipoles more than r²SCAN's do, so it probably exaggerates differences between layers. The slab's free faces can set its gap. The melt's height is fixed by an assumed volume for each oxide, which the added thickness mostly repeats.", "note": "This is one small glass. Its step scatters from glass to glass by 0.6 to 1.2 V, depending on the layer, so only the mean of many is a prediction. A state's shares are as the DFT code divides it among the atoms, and another division would give other shares.", "zero_of_the_shifts": "The blank only adds HfO₂ to HfO₂, which should shift nothing, yet its vacuum step lies 0.41 ± 0.05 V from that of the stack with no layer, for an unknown cause. So the zero of these shifts is unsure by about that much, and those from the blank were mostly more negative than the measured ones. This layer's mean shift is negative from the blank and positive from the stack with no layer, so the calculation doesn't show which way it moves a threshold.", "threshold_shift_of_all_cells_V": {"mean": -0.185, "standard_error": 0.071, "cells": 127, "mean_from_the_stack_with_no_layer": 0.226}, "r2SCAN": {"vacuum_step_hafnia_less_silica_eV": -1.771, "slab_gap_eV": 3.134, "highest_filled_state_shares": {"O": 0.96, "Si": 0.02, "Hf": 0.0, "In": 0.02, "Nb": 0.0}, "lowest_empty_state_shares": {"O": 0.36, "Si": 0.0, "Hf": 0.03, "In": 0.01, "Nb": 0.6}, "threshold_shift_V": 0.016, "largest_force_left_eV_per_angstrom": 0.057, "dopants": {"In": {"effective_coordination_number": 4.85, "oxygen_bond_angstrom": 2.113, "share_of_its_oxygens_on_Si": 0.16, "share_of_its_oxygens_on_Hf": 0.56}, "Nb": {"effective_coordination_number": 4.53, "oxygen_bond_angstrom": 1.903, "share_of_its_oxygens_on_Si": 0.17, "share_of_its_oxygens_on_Hf": 0.39}}, "Si_O_Si_bridges": 44, "oxygens_on_one_Si": 8, "O_O_bonds": 0}, "structure_from_the_learned_potentials": {"cell_angstrom": [10.5, 10.5, 31.0], "elements": "O Si O Si O O O O O O Si O Si O O O O Si O Si O O O Si O O Si O O O O Si Si Si O O Si O Si O O O O O O O Si Si Si O Si O Si Si O Si O O O O Si O Si Si O O O O O O Si O O Hf O O Hf Hf Hf Hf O Hf O O Hf O Hf Hf Hf Hf O Hf O O O Hf O O Hf Hf O O O O O O O O O O O Hf Hf O O O O O Hf O Hf Hf O Hf Hf O O O Hf O O O O O O O Hf O O O O O O O O O O In In O O Nb O O O O O In Nb O O O Nb O Nb Nb In O O O O O O Nb O In O In O O", "tags": "011100111010010010100100011001100000111000110001110100000111101111111011211212222112122221111221122112222122121211212221211211122221121111121211111111111111111111111111111111111111", "positions_angstrom": [[3.092, 1.121, 7.704], [0.829, 9.362, 10.545], [4.864, 5.306, 12.04], [6.276, 9.361, 11.146], [2.183, 6.984, 5.912], [3.866, 6.94, 7.953], [1.786, 2.066, 9.915], [10.274, 8.362, 9.839], [4.776, 1.673, 14.922], [9.058, 6.115, 8.622], [2.325, 9.808, 12.862], [5.565, 9.463, 7.545], [1.804, 0.98, 8.669], [10.221, 6.022, 10.795], [3.583, 2.873, 5.89], [0.832, 9.074, 6.551], [8.778, 1.543, 10.495], [8.568, 6.41, 7.111], [1.785, 10.04, 9.428], [7.041, 9.083, 8.107], [3.903, 4.361, 8.187], [9.272, 5.585, 13.128], [1.005, 6.893, 8.224], [4.42, 4.039, 6.672], [9.868, 6.897, 6.222], [5.453, 5.99, 9.659], [5.656, 1.937, 11.14], [9.535, 0.22, 5.543], [8.294, 2.97, 8.172], [0.228, 2.374, 12.051], [3.826, 9.388, 13.26], [8.001, 0.454, 6.076], [0.483, 0.132, 6.278], [3.167, 1.306, 6.099], [6.786, 10.088, 5.338], [8.024, 4.979, 6.489], [3.684, 4.321, 11.408], [7.417, 6.242, 11.456], [8.866, 5.462, 11.542], [7.524, 7.674, 7.353], [7.779, 2.079, 5.897], [0.487, 0.898, 7.724], [7.021, 9.065, 9.715], [8.554, 4.057, 10.778], [7.997, 10.326, 7.605], [5.934, 3.531, 6.879], [3.774, 6.914, 6.309], [8.099, 2.837, 9.8], [1.775, 2.217, 11.581], [1.841, 8.778, 11.668], [7.532, 3.424, 6.821], [10.318, 4.833, 21.816], [3.947, 5.738, 9.06], [5.308, 9.598, 5.948], [4.627, 8.132, 5.597], [0.841, 7.464, 6.7], [4.285, 0.281, 5.531], [5.467, 0.31, 11.032], [7.311, 9.535, 12.372], [10.388, 10.35, 11.392], [9.648, 1.202, 11.816], [4.343, 5.45, 5.845], [10.32, 6.813, 9.382], [5.822, 6.392, 11.19], [6.527, 2.519, 9.922], [10.429, 6.759, 15.403], [2.405, 3.645, 12.159], [3.0, 5.349, 10.306], [8.908, 0.929, 13.254], [1.712, 0.873, 5.466], [9.155, 6.683, 14.355], [6.329, 2.339, 12.596], [3.687, 3.035, 23.656], [6.626, 8.16, 20.329], [10.358, 8.442, 21.179], [8.888, 8.282, 25.61], [1.44, 8.036, 19.832], [10.185, 3.031, 25.238], [2.273, 8.283, 24.137], [4.937, 3.031, 25.24], [6.408, 10.031, 23.848], [6.489, 1.29, 20.236], [7.735, 6.497, 15.069], [8.937, 6.53, 23.652], [9.09, 10.037, 21.484], [8.887, 1.284, 25.61], [10.184, 6.53, 25.238], [10.186, 10.03, 25.239], [7.522, 1.281, 24.134], [1.263, 4.705, 20.321], [6.423, 4.826, 18.242], [3.992, 2.995, 21.563], [2.535, 4.792, 22.004], [8.937, 10.03, 23.653], [3.639, 8.284, 25.613], [6.55, 4.703, 20.344], [9.943, 10.499, 19.283], [3.638, 4.788, 25.614], [2.272, 4.784, 24.138], [3.879, 6.509, 21.616], [9.182, 8.226, 13.756], [0.829, 4.781, 25.66], [3.638, 1.284, 25.613], [8.888, 4.783, 25.611], [1.16, 6.533, 23.849], [5.065, 4.783, 21.83], [8.938, 3.031, 23.652], [6.081, 8.28, 25.658], [2.83, 3.287, 19.874], [6.41, 3.031, 23.849], [0.124, 6.384, 19.814], [4.936, 10.03, 25.239], [3.459, 0.06, 18.196], [5.068, 8.373, 21.595], [6.08, 1.281, 25.661], [6.656, 9.858, 14.975], [1.159, 3.031, 23.851], [1.159, 10.033, 23.85], [7.523, 4.781, 24.135], [6.292, 7.858, 18.271], [2.272, 1.282, 24.138], [9.28, 6.566, 21.505], [10.223, 1.149, 21.818], [7.522, 8.282, 24.135], [3.817, 10.079, 21.505], [7.536, 9.921, 20.143], [7.739, 1.333, 21.909], [3.687, 10.032, 23.654], [4.936, 6.53, 25.238], [6.408, 6.531, 23.848], [3.688, 6.534, 23.654], [7.813, 4.722, 21.997], [5.077, 1.19, 21.812], [0.83, 8.282, 25.662], [8.877, 5.223, 17.465], [2.557, 1.318, 21.901], [9.2, 3.028, 21.56], [7.896, 8.243, 22.03], [7.92, 3.089, 19.931], [0.83, 1.28, 25.662], [0.993, 7.95, 17.754], [6.08, 4.78, 25.66], [3.714, 5.123, 17.752], [4.906, 10.417, 19.66], [7.822, 6.509, 20.141], [3.529, 8.333, 18.518], [2.3, 10.008, 19.924], [0.203, 6.011, 17.391], [7.906, 3.378, 17.668], [5.26, 6.423, 20.037], [9.072, 10.055, 16.063], [5.946, 2.912, 14.394], [3.264, 9.757, 16.384], [2.68, 6.399, 19.941], [9.629, 2.149, 17.284], [5.056, 6.673, 16.407], [1.812, 1.395, 18.134], [1.483, 8.415, 15.696], [8.99, 0.529, 17.682], [1.328, 9.683, 14.143], [0.144, 3.038, 20.134], [2.582, 6.6, 15.298], [4.531, 6.838, 18.285], [2.38, 0.872, 12.277], [3.725, 5.298, 15.772], [8.243, 9.819, 14.054], [4.64, 10.107, 14.905], [2.536, 8.226, 21.883], [1.267, 4.445, 18.193], [7.247, 3.009, 15.642], [4.965, 4.524, 14.561], [7.271, 1.172, 18.174], [5.419, 2.999, 20.094], [2.726, 3.074, 17.847], [4.344, 2.88, 10.971], [1.076, 1.22, 20.226], [2.712, 3.664, 16.019], [7.229, 6.396, 17.0], [4.221, 1.914, 17.754], [5.444, 7.967, 11.424]]}, "structure_after_r2SCAN": {"cell_angstrom": [10.5, 10.5, 31.0], "elements": "O Si O Si O O O O O O Si O Si O O O O Si O Si O O O Si O O Si O O O O Si Si Si O O Si O Si O O O O O O O Si Si Si O Si O Si Si O Si O O O O Si O Si Si O O O O O O Si O O Hf O O Hf Hf Hf Hf O Hf O O Hf O Hf Hf Hf Hf O Hf O O O Hf O O Hf Hf O O O O O O O O O O O Hf Hf O O O O O Hf O Hf Hf O Hf Hf O O O Hf O O O O O O O Hf O O O O O O O O O O In In O O Nb O O O O O In Nb O O O Nb O Nb Nb In O O O O O O Nb O In O In O O", "tags": "011100111010010010100100011001100000111000110001110100000111101111111011211212222112122221111221122112222122121211212221211211122221121111121211111111111111111111111111111111111111", "positions_angstrom": [[3.092, 1.121, 7.704], [0.826, 9.325, 10.49], [4.901, 5.232, 11.988], [6.188, 9.292, 11.079], [2.183, 6.984, 5.912], [3.866, 6.94, 7.953], [1.774, 2.054, 9.917], [10.242, 8.329, 9.83], [4.797, 1.306, 14.728], [9.058, 6.115, 8.622], [2.354, 9.719, 12.765], [5.565, 9.463, 7.545], [1.804, 0.98, 8.669], [10.224, 5.939, 10.757], [3.583, 2.873, 5.89], [0.832, 9.074, 6.551], [8.796, 1.498, 10.488], [8.568, 6.41, 7.111], [1.782, 10.022, 9.39], [7.041, 9.083, 8.107], [3.903, 4.361, 8.187], [9.206, 5.38, 13.033], [1.005, 6.893, 8.224], [4.42, 4.039, 6.672], [9.868, 6.897, 6.222], [5.473, 5.922, 9.613], [5.601, 1.811, 10.986], [9.535, 0.22, 5.543], [8.294, 2.97, 8.172], [0.245, 2.318, 12.071], [3.85, 9.24, 13.089], [8.001, 0.454, 6.076], [0.483, 0.132, 6.278], [3.167, 1.306, 6.099], [6.786, 10.088, 5.338], [8.024, 4.979, 6.489], [3.711, 4.262, 11.356], [7.435, 6.229, 11.38], [8.84, 5.376, 11.446], [7.524, 7.674, 7.353], [7.779, 2.079, 5.897], [0.487, 0.898, 7.724], [7.027, 9.022, 9.705], [8.458, 3.99, 10.712], [7.997, 10.326, 7.605], [5.934, 3.531, 6.879], [3.774, 6.914, 6.309], [8.067, 2.74, 9.76], [1.787, 2.16, 11.581], [1.846, 8.702, 11.574], [7.532, 3.424, 6.821], [10.188, 4.439, 21.476], [3.947, 5.738, 9.06], [5.308, 9.598, 5.948], [4.627, 8.132, 5.597], [0.841, 7.464, 6.7], [4.285, 0.281, 5.531], [5.336, 0.2, 10.897], [7.184, 9.503, 12.327], [10.415, 10.315, 11.363], [9.662, 1.149, 11.804], [4.343, 5.45, 5.845], [10.322, 6.786, 9.374], [5.836, 6.327, 11.139], [6.516, 2.323, 9.776], [10.318, 6.613, 15.208], [2.468, 3.568, 12.155], [3.005, 5.33, 10.307], [8.902, 0.813, 13.216], [1.712, 0.873, 5.466], [9.074, 6.573, 14.145], [6.339, 2.156, 12.411], [3.559, 2.619, 23.314], [6.501, 7.768, 19.995], [10.242, 8.042, 20.887], [8.759, 7.865, 25.268], [1.355, 7.653, 19.556], [10.056, 2.614, 24.897], [2.145, 7.867, 23.796], [4.808, 2.615, 24.898], [6.28, 9.615, 23.506], [6.385, 0.885, 19.871], [7.624, 6.541, 14.824], [8.808, 6.114, 23.311], [8.982, 9.642, 21.155], [8.759, 0.867, 25.268], [10.056, 6.114, 24.896], [10.057, 9.614, 24.897], [7.393, 0.864, 23.793], [1.14, 4.303, 19.995], [6.339, 4.456, 17.915], [3.875, 2.585, 21.224], [2.413, 4.374, 21.668], [8.808, 9.613, 23.311], [3.51, 7.867, 25.272], [6.425, 4.306, 20.008], [9.849, 10.117, 19.035], [3.51, 4.371, 25.272], [2.144, 4.368, 23.797], [3.762, 6.089, 21.281], [9.198, 8.062, 13.44], [0.7, 4.365, 25.319], [3.51, 0.868, 25.271], [8.76, 4.366, 25.269], [1.031, 6.116, 23.508], [4.942, 4.372, 21.494], [8.81, 2.615, 23.31], [5.953, 7.864, 25.316], [2.683, 2.85, 19.548], [6.281, 2.614, 23.508], [0.018, 6.004, 19.494], [4.807, 9.614, 24.898], [3.36, -0.334, 17.898], [4.949, 7.965, 21.276], [5.952, 0.864, 25.319], [6.764, 9.628, 14.968], [1.03, 2.615, 23.509], [1.031, 9.617, 23.508], [7.394, 4.364, 23.793], [6.149, 7.466, 17.96], [2.143, 0.866, 23.797], [9.159, 6.179, 21.164], [10.104, 0.758, 21.516], [7.393, 7.865, 23.793], [3.73, 9.671, 21.181], [7.431, 9.514, 19.814], [7.614, 0.944, 21.553], [3.559, 9.616, 23.313], [4.807, 6.114, 24.897], [6.28, 6.114, 23.506], [3.559, 6.118, 23.312], [7.68, 4.309, 21.658], [4.962, 0.779, 21.473], [0.702, 7.865, 25.32], [8.799, 4.908, 17.053], [2.442, 0.913, 21.59], [9.078, 2.63, 21.228], [7.771, 7.833, 21.693], [7.823, 2.719, 19.577], [0.702, 0.864, 25.321], [0.922, 7.646, 17.512], [5.952, 4.364, 25.319], [3.614, 4.686, 17.441], [4.826, 10.006, 19.332], [7.713, 6.117, 19.797], [3.425, 7.934, 18.306], [2.205, 9.629, 19.633], [0.13, 5.702, 17.106], [7.909, 3.049, 17.386], [5.153, 6.02, 19.726], [9.232, 9.707, 15.807], [5.915, 2.593, 14.214], [3.296, 9.314, 16.133], [2.575, 5.968, 19.604], [9.603, 1.79, 17.051], [4.898, 6.302, 16.111], [1.679, 0.958, 17.797], [1.395, 8.148, 15.453], [8.961, 0.165, 17.414], [1.349, 9.567, 14.033], [0.025, 2.634, 19.812], [2.406, 6.238, 15.091], [4.387, 6.428, 17.981], [2.409, 0.802, 12.231], [3.556, 4.912, 15.483], [8.278, 9.637, 13.913], [4.765, 9.732, 14.756], [2.415, 7.8, 21.542], [1.141, 4.069, 17.87], [7.265, 2.725, 15.403], [4.884, 4.166, 14.347], [7.22, 0.767, 17.856], [5.31, 2.592, 19.765], [2.55, 2.646, 17.502], [4.354, 2.841, 10.846], [0.987, 0.835, 19.933], [2.564, 3.257, 15.691], [7.093, 6.028, 16.679], [4.081, 1.531, 17.462], [5.4, 7.881, 11.35]]}, "run_times": ["melt and quench of 2 cells with the learned potential PET-MAD, 64 runs (180 atoms): 2,372 to 5,645 s each on 4 vCPUs (AMD EPYC, Intel Xeon).", "r²SCAN relaxation, 128 runs (180 atoms): 135 to 1,018 s each on 16 vCPUs (AMD EPYC, Intel Xeon).", "HSE06 single point, 4 runs (180 atoms): 771 to 895 s each on 16 vCPUs (AMD EPYC)."]}